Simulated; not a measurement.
{"formula": "CaYRh2Zn", "space_group": "Imm2", "property": "surface energy and work function", "of": {"face": "(0 0 1)", "terminations": ["Ca, with Rh2Zn at 1.73 Å beneath it as cut", "Y, with Rh2Zn at 1.66 Å beneath it as cut"]}, "method": {"name": "r²SCAN on a slab", "program": "dft", "known_error": "In our r²SCAN tests, work functions were 0.2 eV too low on average and up to 0.7 (37 faces of 16 crystals), and five elements' mean surface energies within 21% of measurement; compounds' are untested."}, "notes": ["The surface stress is rough: in our test on one face of a metal, it went from 0.8 to 1.9 N/m with the mesh and the thickness.", "The slab's two sides differ, so its energy and stress are their means, and any pair of numbers is in the order of the terminations.", "The slab is bare and stoichiometric. A learned potential (PET-OMat) chose its cut and starting positions, from which r²SCAN relaxed it, with its middle held. A reconstruction may have been missed, and no other thickness was tried."], "values": {"mean_surface_energy_J_per_m2": 1.09, "work_function_eV": [2.19, 2.46], "mean_tensile_surface_stress_averaged_over_directions_N_per_m": 2.0, "outer_atoms_move_out_from_slab_middle_A": [{"Ca": -0.08}, {"Y": -0.26}]}, "structure": {"cell": {"a": 4.076, "b": 5.818, "c": 8.354}, "sites": [["Ca", "2a", 0, 0, 0], ["Y", "2a", 0, 0, 0.4048], ["Rh", "4d", 0, 0.2647, 0.7061], ["Zn", "2b", 0, 0.5, 0.2073]], "relaxed_in": "r²SCAN", "starting_structure": "a calculated one from the Open Quantum Materials Database", "slab": {"atoms": 20, "thickness_A": 16.7, "surface_cell": {"a": 4.08, "b": 5.82, "gamma": 90.0}}}, "ground_state": {"method": "r²SCAN", "program": "dft", "energy_above_hull_meV_per_atom": 0, "magnetic_order": "none"}, "notes_on_the_results": {"notes": ["The cut breaks 16.9 Ca–Y (3.64 Å), 8.4 Ca–Rh (2.90 Å), 8.4 Ca–Zn (3.18 Å), 8.4 Y–Rh (2.95 Å) and 8.4 Y–Zn (3.25 Å) bonds per nm², for the two new faces together."]}, "run_times": {"this_property": ["The learned potential PET-OMat, first guess at the structure, which DFT may not use (5 atoms): 11 s on 4 vCPUs (AMD EPYC).", "The learned potential PET-OMat, screening and relaxations of candidate slabs, 3 runs (at most 112 atoms): from 25 s (1 face) to 98 s (12 faces) on 16 vCPUs (AMD EPYC), summing to 2.5 min.", "r²SCAN relaxation in a fixed cell, 5 runs (cell with vacuum): from 27 s (15 atoms, 81 k-points, 4 steps) to 2.0 min (30 atoms, 36 k-points, 5 steps) on 16 vCPUs (Intel Xeon), summing to 5.1 min.", "r²SCAN single point, 7 runs: from 19 s (5 atoms, 14×14×14 k-mesh) to 2.2 min (30 atoms, 84 k-points, cell with vacuum) on 16 vCPUs (Intel Xeon), summing to 7.4 min.", "r²SCAN single point, 2 runs (5 atoms): 57 s (1,800 k-points) and 2.6 min (2,240 k-points) on 4 vCPUs (Intel Xeon).", "Together these used 4.3 vCPU-hours.", "These runs were for 5 cuts of its faces together."]}}